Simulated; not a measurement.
{"formula": "Ca2ZnRuO6", "space_group": "C2/m", "property": "plasma frequency and Fermi velocity", "method": {"name": "r²SCAN", "program": "The DFT code and BoltzTraP2 26.3.1", "known_error": "In our tests on 28 metals, its plasma frequencies missed the measured ones by 13% in the median and were mostly too high, most of all in the magnets Fe and FeSn, at 1.7 and 2.6 times the measured."}, "notes": ["BoltzTraP2 interpolated the bands from 476 irreducible k-points. The sums over the Fermi surface are at 300 K, without spin–orbit coupling. The plasma frequency is Drude's, unscreened. All electrons are taken to have one mean free path λ, which isn't calculated. Correlations that make electrons heavier are left out.", "These are the figures of the magnetic order that is given, and can change much with that order.", "The remaining notes are on the crystal's structure and ground state.", "Without a U, r²SCAN can turn an insulating oxide or halide with moments into a metal.", "r²SCAN can give a metal moments that are too large, or that the real one lacks, and can choose the wrong order."], "caution": "The crystal's structure or ground state is in some doubt; see the notes after the results.", "values": {"plasma_frequency_eV": 1.25, "rms_fermi_velocity_1e5_m_per_s": 1.23, "resistivity_times_mean_free_path_1e-16_ohm_m2": 41.4, "lowest_plasma_frequency_eV": 1.15, "highest_plasma_frequency_eV": 1.33, "resistivity_times_mean_free_path_along_best_axis_1e-16_ohm_m2": 35.7, "resistivity_times_mean_free_path_along_worst_axis_1e-16_ohm_m2": 55.0, "spin_polarisation_of_current_percent": 100}, "structure": {"cell": {"a": 9.393, "b": 5.443, "c": 5.49, "beta": 125.05}, "sites": [["Ca", "4i", 0.2494, 0, 0.7319], ["Zn", "2a", 0, 0, 0], ["Ru", "2d", 0, 0.5, 0.5], ["O", "4i", 0.263, 0, 0.1643], ["O", "8j", 0.0555, 0.2551, 0.3159]], "relaxed_in": "r²SCAN", "starting_structure": "a calculated one from the Alexandria database"}, "ground_state": {"method": "r²SCAN", "program": "dft", "energy_above_hull_meV_per_atom": 45, "magnetic_order": "ferromagnetic"}, "notes_on_the_results": {"notes": ["The plasma frequency is 1.33 eV along b, 1.26 at 2° from c and 1.15 at 2° from the normal to the bc plane, with a root mean square of 1.25.", "The resistivity times λ is 35.7 × 10⁻¹⁶ Ω m² along b, 37.9 at 3° from c and 55.0 at 3° from the normal to the bc plane, with a harmonic mean of 41.4.", "The mean plasma frequency is 1.25 eV for the majority spin and 0.00 eV for the minority spin, which add in squares. In these sums the two spins have 0.45 and 0.00 states per eV and atom. With one relaxation time, the current's spin polarisation is 100%, in favour of the majority spin.", "The remaining notes are on the crystal's structure and ground state.", "The ground state leaves out spin–orbit coupling, which is strong on Ru, and can change or remove the moments, and with them the order and any gap."]}, "run_times": {"this_property": ["r²SCAN single point with band energies, 3 runs (10 atoms, 972 k-points, spin-polarised): from 33 s (bands at 205 k-points) to 49 s (bands at 320 k-points) on 16 vCPUs (AMD EPYC), summing to 2.0 min.", "BoltzTraP2, band interpolation and Boltzmann transport, 2 runs (10 atoms, 4 bands): 5 s (205 irreducible k-points) and 5 s (476 irreducible k-points) on 4 vCPUs (AMD EPYC).", "Together these used 33 vCPU-minutes."]}}